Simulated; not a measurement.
{"formula": "Ti2Au2In", "space_group": "P4/mbm", "property": "magnetocrystalline anisotropy and orbital moments", "method": {"name": "r²SCAN with spin–orbit coupling, in the projected form, by second variation, summed by tetrahedra, without the spins' canting", "program": "dft", "known_error": "On 20 ferromagnetic metals in our tests, given their measured structures and orders, it had the measured easy direction for 16 and the anisotropy constant within a factor of two for 10, but another order can reverse its sign. r²SCAN has no unique form for spins that can tilt. On 60 random magnets with small cells, in the DFT code but with smearing, older PAW data and coarser k-meshes, the spin–orbit part in its multicollinear form, which we trust less, differed from the projected form's by a median of 21%, and had the other sign for 6."}, "notes": ["With so heavy an element, second variation can be a third off a self-consistent result.", "The anisotropy is for 0 K, and includes the dipolar energy. We haven't tested the orbital moments against measurements.", "The remaining notes are on the crystal's structure and ground state.", "r²SCAN can give a metal moments that are too large, or that the real one lacks, and can choose the wrong order."], "values": {"anisotropy_constant_MJ_per_m3": 0.71, "anisotropy_energy_meV_per_magnetic_atom": 0.2, "easy_axis": "c", "direction_is_clear_of_the_k_point_error": true, "orbital_moments_μB": {"spins along c": {"Ti": -0.01}, "spins along a": {"Ti": 0.016}}}, "structure": {"cell": {"a": 7.55, "c": 3.22}, "sites": [["Ti", "4g", 0.1664, 0.6664, 0], ["Au", "4h", 0.3697, 0.8697, 0.5], ["In", "2b", 0, 0, 0.5]], "relaxed_in": "r²SCAN", "starting_structure": "a calculated one from the Alexandria database"}, "ground_state": {"method": "r²SCAN", "program": "dft", "energy_above_hull_meV_per_atom": 41, "magnetic_order": "antiferromagnetic"}, "notes_on_the_results": {"notes": ["In the calculated order, spins are parallel out to 3.55 Å, and opposed in all of the Ti–Ti pairs at 3.98 Å and in none at 4.80 Å. The real crystal's pattern can be another.", "Spin–orbit coupling is added to the collinear state by second variation. In r²SCAN the spin moments within atomic spheres are Ti ±0.66 μB.", "The easy axis is c. Spins at right angles to it, along a, cost 0.202 meV per magnetic atom more, so K = 0.71 MJ/m³, to within about 0.08 from the k-points and how they are summed.", "In meV per magnetic atom, the energy along a less that along c is made of +0.176 from spin–orbit coupling in second variation with smearing, +0.021 from removing the smearing and +0.005 from the dipolar fields between the atoms (without a sample's shape). Half the change in each element's spin–orbit energy is Ti +0.010, Au +0.151, In −0.014. That splits what two elements cause together equally between them, and would add up to the first part if second order were exact.", "Orbital moments are means over a site's atoms, projected on orthogonalised (Löwdin) atomic orbitals, in second variation, and positive where parallel to the atom's spin.", "The dipolar part is summed over the spin density of the run without spin–orbit coupling. It leaves out each atom's field on itself, taking an atom to be all the points that lie nearest to it.", "In its projected form, r²SCAN sees the spin density only along the direction that is being tested, so a tilt of the spins away from that direction has no exchange field. Symmetry lets the spins cant when they lie along some of these directions. The projected form leaves out the energy of that canting, which can exceed the whole anisotropy, and reverse its sign.", "The finest k-mesh has 1,728 points. The directions' energies are summed on it by tetrahedra, which have no smearing but converge more slowly with the k-mesh. The density, the spin and orbital moments and the elements' shares have a Gaussian smearing of 0.1 eV. The PAW data and the cutoff, of 462 eV, are the defaults of the DFT code."]}, "run_times": {"this_property": ["r²SCAN single point (10 atoms, 216 k-points, spin-polarised): 29 s on 4 vCPUs (Intel Xeon).", "NumPy and SciPy, dipolar sum over the spin density: 6 s on 4 vCPUs (Intel Xeon).", "r²SCAN single point with force-theorem magnetic anisotropy, continued from the converged state (10 atoms, 216 k-points, 1,728-point k-mesh for the non-self-consistent bands, spin-polarised): 4.8 min on 4 vCPUs (Intel Xeon).", "Together these used 21 vCPU-minutes."]}}